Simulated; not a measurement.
{"formula": "TiAgZn2", "space_group": "P4/mmm", "property": "magnetic ground state among collinear orders", "method": {"name": "r²SCAN", "program": "dft", "known_error": "On metals with no moment on V to Ni or in an f shell in our tests, it told rightly whether a magnet has a net moment or is an antiferromagnet in 4 of 7, gave moments to 7 of 18 that have no magnetic order, and made weak magnets' moments several times too large. Its competing phases and elements may have used any of our builds. Put on one zero, their energies agreed within 0.13 meV per atom in nine of ten, but about one magnetic run in fifty ended in another state."}, "notes": ["The moments are spins alone, and a site's is that within a sphere whose radius is about 0.4 of its atom's shortest bond.", "r²SCAN can give a metal moments that are too large, or that the real one lacks, and can choose the wrong order."], "caution": "Some of these results are doubtful; see the notes after them.", "structure": {"cell": {"a": 2.85, "c": 7.624}, "sites": [["Ti", "1a", 0, 0, 0], ["Ag", "1b", 0, 0, 0.5], ["Zn", "2h", 0.5, 0.5, 0.2515]], "relaxed_in": "r²SCAN", "starting_structure": "a calculated one from the Alexandria database"}, "values": {"magnetic_order": "antiferromagnetic", "kind_of_order_is_decided_in_this_method": false, "net_moment_μB_per_formula_unit": 0.0, "site_moments_μB": {"Ti": [0.78, -0.78]}, "list_of_orders": [{"order": "the ground state's order (spins opposed in none of the Ti–Ti pairs at 2.84 Å and half at 7.67 Å)", "energy_meV_per_magnetic_atom": -3.0}, {"order": "spins opposed in none of the Ti–Ti pairs at 2.84 Å and all at 7.67 Å", "energy_meV_per_magnetic_atom": -2.2}, {"order": "parallel spins", "energy_meV_per_magnetic_atom": 0}, {"order": "spins opposed in 1/4 of the Ti–Ti pairs at 2.84 Å and none at 7.67 Å", "energy_meV_per_magnetic_atom": 8.0}, {"order": "spins opposed in all of the Ti–Ti pairs at 2.84 Å and none at 7.67 Å (0.4 μB on Ti)", "energy_meV_per_magnetic_atom": 81}]}, "ground_state": {"method": "r²SCAN", "program": "dft", "energy_above_hull_meV_per_atom": 63}, "notes_on_the_results": {"notes": ["By their coarse meshes of k-points, the list's energies can be several meV off.", "The magnetic order is undecided, since the lowest states are too close to rank with confidence. One of them has a net moment of 0.9 μB per formula unit, and the values are for another. Spins are parallel out to 6.37 Å, and opposed in half of the Ti–Ti pairs at 7.62 Å and in none at 8.06 Å. The spins form (001) layers 7.6 Å apart, two up and two down.", "This is the lowest state found from 11 collinear starts. The list's distances and energies, per Ti, are from rougher runs with fewer k-points, on the structure relaxed from parallel spins. With the two compared states relaxed and with the full k-points, this state lies 0.8 meV per Ti below parallel spins. The list leaves out further states, from +11.0 up."]}}